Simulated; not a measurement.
{"formula": "La2Ag3In", "space_group": "Fmmm", "property": "orbital make-up of the electronic states", "method": {"name": "r²SCAN, with Löwdin's projections of the states", "program": "our DFT code", "known_error": "In our tests on 61 crystals, our DFT code and VASP agreed within 0.05 eV on a centre and 1 point on a share nine times in ten, but another choice of orbitals often changes a share by 10 to 60% of itself, and typically moves a centre by 0.1 eV, or by 0.3 for an early metal's d and 0.7 for a metal's p."}, "notes": ["Our DFT code projects the states on free atoms' orbitals, made orthogonal by Löwdin's method, and our own script averages over energy, so counts and shares are approximate.", "A shell's centre is the mean energy of the middle 80% of its filled states, over all its element's atoms, and its marks are the means around their 10% and 90% points. Its count includes its share of the bonds, so a formally empty shell has one too.", "Energies are from the Fermi level, and states are counted down to −12 eV, or −17 for La 5d, In 5s and In 5p. A shell may have gaps between its marks, so its centre is a mean and needn't be a level. Weight in a distant band can pull a mark far out, and the centre too.", "Densities of states are of both spins, and are converged to about 5%, except beside narrow peaks and in dips. Those at the Fermi level are averaged over about 0.1 eV, so beside a steep edge they take in its tail.", "The rest of the states lies in shells that aren't named, such as most elements' outer s, or in no orbital, as between the atoms. Most metals' empty p shells aren't projected on, so their neighbours' counts and shares take in part of that weight.", "The d shell of La is wide enough to take in part of the neighbours' states, so its weight in the filled states and at the Fermi level can be too high.", "The f shell of La is empty in the free atom, so its count is mixed in from other states, and its weight in the filled states and at the Fermi level depends much on the projection.", "These states are calculated without spin–orbit coupling, which would split In 5p."], "values": {"filled_shells": {"La 5d": {"electrons_per_atom": 2.3, "centre_eV": -1.95, "lower_mark_eV": -5.4, "upper_mark_eV": -0.2}, "La 4f": {"electrons_per_atom": 0.2, "centre_eV": -1.44, "lower_mark_eV": -5.1, "upper_mark_eV": -0.1}, "Ag 4d": {"electrons_per_atom": 9.8, "centre_eV": -4.93, "lower_mark_eV": -5.6, "upper_mark_eV": -4.2}, "In 5s": {"electrons_per_atom": 1.3, "centre_eV": -5.64, "lower_mark_eV": -6.8, "upper_mark_eV": -2.4}, "In 5p": {"electrons_per_atom": 2.3, "centre_eV": -1.77, "lower_mark_eV": -4.6, "upper_mark_eV": -0.3}}, "states_at_the_fermi_level_per_eV_per_atom": 0.75, "mean_states_per_eV_per_atom_in_ranges_from_the_fermi_level": {"−1.5 to 0 eV": 0.54, "−0.3 to 0 eV": 0.68, "0 to 0.3 eV": 0.73, "0 to 1.5 eV": 0.75}, "shares_at_the_fermi_level_percent": {"La 5d": 51, "In 5p": 19, "La 4f": 6, "Ag 4d": 4, "In 5s": 1, "the rest": 19}, "states_at_the_fermi_level_per_eV_per_atom_of_its_element": {"La 5d": 1.15, "La 4f": 0.14, "Ag 4d": 0.054, "In 5s": 0.037, "In 5p": 0.83}}, "structure": {"cell": {"a": 7.231, "b": 9.815, "c": 17.082}, "sites": [["La", "8f", 0.25, 0.25, 0.25], ["La", "8g", 0.2394, 0, 0], ["Ag", "8i", 0, 0, 0.1663], ["Ag", "16m", 0, 0.2495, 0.4174], ["In", "8i", 0, 0, 0.334]], "relaxed_in": "r²SCAN", "starting_structure": "a calculated one from the Alexandria database"}, "ground_state": {"method": "r²SCAN", "program": "our DFT code", "energy_above_hull_meV_per_atom": 42, "magnetic_order": "none"}, "notes_on_the_results": {"notes": ["Within 1.5 eV of the Fermi level the density of states, per eV and atom and averaged over about 0.1 eV, is highest (0.86) at +1.00 eV. Within 1.5 eV of the Fermi level it is lowest (0.29) at the lower end of that range."]}, "run_times": {"this_property": ["Our DFT code, r²SCAN single point with density of states (12 atoms, 7×7×7 k-mesh, 12×12×12 k-mesh for the density of states): 60 s on 16 vCPUs (AMD EPYC)."]}}